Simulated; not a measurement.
{"formula": "La6Ag5Sn", "space_group": "Immm", "property": "optical response and colour of a metal", "method": {"name": "r²SCAN", "program": "dft", "known_error": "In our tests on 21 metals, its reflectance near 633 nm missed the measured one by 4 percentage points in the median, but by 19 to 28 in copper, TiN and AuAl₂, and in an earlier test by 38 in VN."}, "notes": ["The spectrum is that of independent particles, without local fields or spin–orbit coupling. The free electrons' damping isn't calculated, but taken as 0.1 eV. The transitions between bands are smeared by 0.1 eV, and their lifetimes, which would smooth peaks and dips, are left out.", "A reflectance is a flat surface's at normal incidence, and the colour is that of its mirror reflection in daylight. They and ε are means over polarisations. The film is free-standing and has that mean ε, and the sunlight is AM1.5G. The sphere is far smaller than the wavelength, and a value for a range is a mean over photon energy.", "r²SCAN puts the filled d bands of Ag too high, so any transitions from them begin too low, in a true metal by some tenths of an eV. r²SCAN misplaces the f levels of La, so the transitions from or to them are unreliable.", "The lowest plasmon is taken as the first energy at which ε₁ rises through zero with an ε₂ under 2, or under 5 if that zero is sharp. The strongest peak of energy loss can lie far higher. Over 8 eV ε₁ often grazes zero, so the plasmon can be many eV wide, and another zero could have counted. Its energy hasn't been tested against measurement."], "structure": {"cell": {"a": 5.415, "b": 7.731, "c": 16.274}, "sites": [["La", "4g", 0, 0.2449, 0], ["La", "8l", 0, 0.253, 0.3309], ["Ag", "2b", 0, 0.5, 0.5], ["Ag", "4i", 0, 0, 0.1664], ["Ag", "4j", 0.5, 0, 0.3331], ["Sn", "2c", 0.5, 0.5, 0]], "relaxed_in": "r²SCAN", "starting_structure": "a calculated one from the Alexandria database"}, "values": {"unscreened_plasma_energy_of_free_electrons_eV": 2.6, "least_unscreened_plasma_energy_over_polarisations_eV": 2.41, "polarisation_of_plasmon_and_onset": "along a", "lowest_plasmon_eV": 11.1, "interband_onset_eV": null, "reflectance_percent": {"450 nm": 44, "550 nm": 50, "633 nm": 56, "650 nm": 57}, "permittivity_at_633_nm": {"ε1": -4.8, "ε2": 14}, "interband_ε2": {"0.5 eV": 76, "0.75 eV": 41, "1 eV": 26, "1.25 eV": 26, "1.5 eV": 20, "2 eV": 13, "3 eV": 9.9, "5 eV": 6.5}, "plasmonic_quality_−ε1/ε2_at_633_nm": 0.35, "colour_CIELAB": {"L*": 76, "a*": 4, "b*": 6, "C*": 7}, "sunlight_absorbed_by_an_opaque_piece_percent": 42, "daylight_through_a_10_nm_film_percent": 37, "width_of_hyperbolic_range_eV": 0.0, "absorption_of_a_small_sphere_in_water_um2_per_um3": {"400 to 700 nm": 23, "700 to 1350 nm": 6.4}, "mean_interband_ε2_from_800_to_2500_nm": 34}, "ground_state": {"method": "r²SCAN", "program": "dft", "energy_above_hull_meV_per_atom": 38, "magnetic_order": "none"}, "notes_on_the_results": {"notes": ["The free electrons' plasma energy is 2.60 eV (2.7 along a, 2.7 along b and 2.4 along c). The plasmon is given for light polarised along a, where the crystal conducts best. That polarisation's ε₁ first rises through zero at 2.44 eV, but with an ε₂ of 8.9 that is too damped to count as a plasmon. The lowest zero that is sharp, or has little loss, is the plasmon at 11.10 eV.", "For light polarised along a, the ε₂ of the transitions between bands is already over 1 at 0.3 eV, the lowest energy that is looked at, so no onset is given. A clear window, in which it stays under 1 just above the plasmon, is looked for only where the plasmon lies under 5 eV.", "At 633 nm, depending on the polarisation, it reflects 57% along a, 55% along b and 56% along c, a contrast of 3 points by the unrounded values.", "The absorption of a small sphere of it in water has no strong, clear peak between 0.5 and 5 eV, but rises to 58 μm² per μm³ by 5 eV. The sphere's plasmon needs ε₁ near −3.5 and a small ε₂.", "From 4.15 eV to 5.15 eV, ε₁ is negative for one polarisation and positive for another, and that is the widest of several such stretches. But to count as hyperbolic it has to be larger in size than ε₂ in both, and no such range is 0.05 eV wide. Within that stretch it comes nearest at 4.84 eV, where ε is 0.89 + 6.0i along a, −0.75 + 6.3i along b and 0.36 + 5.8i along c."]}, "run_times": {"this_property": ["r²SCAN single point with independent-particle optics (12 atoms, 200 k-points, 100-point k-mesh for the optics, 254 bands, k·p interpolation between the k-points): 5.1 min on 4 vCPUs (Intel Xeon)."]}}